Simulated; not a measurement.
{"formula": "MgBe2Te3", "space_group": "Cc", "property": "point defect", "of": {"defect": "interstitial Mg"}, "method": {"name": "HSE06 supercell at one k-point, with the atoms held where r²SCAN+rVV10 left them after a search in PBEsol, and corrected for its size", "program": "VASP 6.6.1, with our DFT code for the band gap and the permittivities, and pydefect 0.10.1 for the correction"}, "notes": ["Charges from +2 to −2 were calculated, in a supercell of 48 atoms whose images lie 11.0 Å apart. There, at one mean-value k-point, away from Γ, VASP relaxed twelve defect structures with PBEsol, and then, with r²SCAN+rVV10, the best at each charge that the defect held. A relaxation stops, often at its first step in the second functional, once it is predicted to gain under 4 meV more in the first or 8 meV in the second, and that gain is counted. One that runs out of steps may have up to 50 meV left. The size correction (after Kumagai and Oba) uses a static permittivity of 8.2 to 8.3 by axis.", "Only its likeliest places were calculated, so a lower one may have been missed. Only the nearest neighbours are listed, so longer bonds may be left out.", "The remaining notes are on the crystal's structure and ground state.", "The gap in r²SCAN+rVV10 is typically 20 to 30% too narrow, by our tests.", "With spin–orbit coupling a gap in r²SCAN+rVV10 is usually too narrow, so it needn't be nearer the real one than the gap without."], "caution": "Some of these results are doubtful; see the notes after them.", "values": {"host_band_gap_eV": 2.76, "stable_charges": null, "transition_levels": [{"charges": "+2/+1", "above_valence_band_eV": 1.98, "below_conduction_band_eV": 0.77}]}, "structure": {"cell": {"a": 7.219, "b": 12.614, "c": 7.152, "beta": 108.58}, "sites": [["Mg", "4a", 0, 0.0862, 0], ["Be", "4a", 0.0011, 0.4165, 0.9937], ["Be", "4a", 0.497, 0.2427, 0.9929], ["Te", "4a", 0.3554, 0.3986, 0.0976], ["Te", "4a", 0.3602, 0.233, 0.6262], ["Te", "4a", 0.4034, 0.08, 0.1295]], "relaxed_in": "r²SCAN+rVV10", "starting_structure": "a calculated one from the Alexandria database"}, "ground_state": {"method": "r²SCAN+rVV10", "program": "our DFT code", "energy_above_hull_meV_per_atom": 45, "magnetic_order": "none"}, "notes_on_the_results": {"notes": ["VASP then ran HSE06 on five of the defect's structures and on the perfect cell, with the atoms held. Those are the states that were stable in r²SCAN or might become so, and the hybrid hasn't tested any other charge. The valence-band top is the perfect cell's highest level, moved by r²SCAN's step from its k-point to the true top, and the gap of 2.8 eV is HSE06's by our DFT code. These values leave out spin–orbit coupling, which narrows the ground state's gap by 0.26 eV.", "The study in r²SCAN has these doubts. The closed shell at a charge of 0 came out unstable beside a stable open one, from whose structure it wasn't started. So a lower form or spin of it may have been missed, and its energy and levels aren't settled. A charge more negative than 0 would be unusual for this defect, and isn't counted. Whether a charge more negative than 0 is stable isn't known, since that turns on an energy that this method can't give. The hybrid ran only on its structures, so a level beside a charge of 0 and −1 isn't settled here either.", "As the Fermi level rises through the gap, the defect's charge seems to go from +2 to +1, then −1. (+2/+1) lies 1.98 eV above the valence-band top and 0.77 eV below the conduction-band bottom. (+1/−1) isn't settled, and came out 2.32 eV above the valence-band top and 0.44 eV below the conduction-band bottom. It takes more than one electron at once (negative U), and there the charge 0 lies 0.20 eV higher.", "Counting from the valence-band top, the study from r²SCAN+rVV10's energies, in the same gap, has (+2/+1) at 2.00 eV; (+1/−1) at 2.34 eV. Not all of that study's levels are settled.", "At a charge of +2, it has 3 Be at 2.68 to 2.71 Å, 6 Te at 2.88 to 3.01 Å and 1 Mg at 2.89 Å. At a charge of +1, with one unpaired electron and 36% of the atoms' spin on one Mg, it has 3 Be at 2.64 to 2.69 Å, 1 Mg at 2.84 Å and 6 Te at 2.89 to 3.03 Å. At a charge of −1, with one unpaired electron, it has 2 Be at 2.47 to 2.83 Å, 2 Te at 2.70 to 2.93 Å and 3 Mg at 2.94 to 3.19 Å, and one Mg atom has moved 1.6 Å towards it.", "At a charge of −1 the defect has more electrons than its kind usually holds. The extra electrons may be trapped on the host's atoms beside it, and no run shows whether they would be lower if trapped far away.", "HSE06 often makes so wide a gap too narrow, by a few tenths of an eV or, in the widest, by over 2 eV, so levels may lie further from one edge or both than is given, and one just inside the true gap may be missed."], "on_the_method": {"known_error": "This sort of defect wasn't checked systematically, but donors' levels deeper than 0.1 eV were 0.3 eV from measured ones on average, and anion vacancies' 0.5 eV."}}, "run_times": {"this_property": ["Our DFT code, r²SCAN single point, 2 runs (12 atoms): 15 s (36 k-points) and 30 s (135 k-points) on 4 vCPUs (AMD EPYC).", "Our DFT code, r²SCAN single point with band energies (12 atoms, 36 k-points, bands at 79 k-points): 15 s on 16 vCPUs (AMD EPYC).", "Our DFT code, r²SCAN single point with band energies, 2 runs (12 atoms, 36 k-points): 17 s (bands at 8 k-points) and 21 s (bands at 20 k-points) on 4 vCPUs (AMD EPYC).", "Our DFT code, HSE06 single point with band energies (12 atoms, 36 k-points, bands at 1 k-point): 4.2 min on 16 vCPUs (Intel Xeon).", "Our DFT code, r²SCAN single point with band energies (12 atoms, 4×4×4 k-mesh, bands at 4 k-points): 16 s on 4 vCPUs (Intel Xeon 6975P-C).", "Our DFT code, r²SCAN DFPT Γ-point phonons, permittivity and Born charges with their ground state (12 atoms, 60 k-points, further k-points of its own for the field's response): 6.7 min on 4 vCPUs (Intel Xeon Platinum 8488C).", "pydefect, finite-size charge corrections, 17 runs: 1 to 3 s each on 4 vCPUs (AMD EPYC), summing to 35 s.", "Its runs, timed or not, include those on the perfect crystal, and the semilocal search for the defect's structures."]}}